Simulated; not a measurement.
{"formula": "In2(C2O4)(SeO3)2·4H2O", "space_group": "P-1", "property": "effective masses", "method": {"name": "r²SCAN+rVV10 without spin–orbit coupling or phonons, as the bare bands' conductivity masses, averaged over each edge's carriers at 300 K", "program": "The DFT code and BoltzTraP2 26.3.1"}, "notes": ["A carrier's mass is the harmonic mean over directions.", "The distance to the next band is the least at one k-point, among the states within 0.1 eV of the edge.", "Values are capped at 50 mₑ. A heavier mass is only rough, and the interpolation's noise can make it far too light.", "Coordinates of k are in the reciprocal axes of the conventional cell.", "The remaining notes are on the crystal's structure and ground state.", "The gap in r²SCAN+rVV10 is typically 20 to 30% too narrow, by our tests."], "caution": "Some of these results are doubtful; see the notes after them.", "values": {"electron_mass_mₑ": 6.6, "electron_masses_by_direction_mₑ": {"at 12° from b": 3.2, "at 21° from the normal to the bc plane": 7.9, "at 2° from the normal to the ab plane": "over 50"}, "electron_mass_within_layers_mₑ": 9.9, "electron_density_of_states_mass_mₑ": 6.9, "effective_density_of_conduction_states_at_300_K_per_cm3": 4.5e+20, "conduction_bottom_at": "zone-boundary point k = (0.5, 0, 0)", "distance_to_the_next_conduction_band_eV": 0.81, "hole_mass_mₑ": 2.5, "hole_masses_by_direction_mₑ": {"at 10° from b": 1.3, "at 13° from [101]": 2.6, "at 27° from a": 14}, "hole_mass_within_layers_mₑ": 4.1, "hole_density_of_states_mass_mₑ": 4.1, "effective_density_of_valence_states_at_300_K_per_cm3": 2.1e+20, "valence_top_at": "near k = (0.17, −0.48, 0.3)", "distance_to_the_next_valence_band_eV": 0.31}, "structure": {"cell": {"a": 5.192, "b": 6.742, "c": 9.393, "alpha": 102.73, "beta": 102.87, "gamma": 105.68}, "sites": [["In", "2i", 0.1153, 0.0386, 0.3283], ["H", "2i", 0.1303, 0.6825, 0.7639], ["H", "2i", 0.1127, 0.4807, 0.908], ["H", "2i", 0.1969, 0.7042, 0.6075], ["H", "2i", 0.3808, 0.6902, 0.9914], ["C", "2i", 0.1476, 0.0824, 0.0182], ["Se", "2i", 0.4629, 0.6618, 0.3556], ["O", "2i", 0.0504, 0.6983, 0.6612], ["O", "2i", 0.1868, 0.6356, 0.9269], ["O", "2i", 0.2193, 0.1333, 0.9078], ["O", "2i", 0.2141, 0.1398, 0.5934], ["O", "2i", 0.2332, 0.7638, 0.2671], ["O", "2i", 0.2971, 0.1545, 0.1546], ["O", "2i", 0.4586, 0.7252, 0.5411]], "relaxed_in": "r²SCAN+rVV10", "starting_structure": "a calculated one from the Materials Project"}, "ground_state": {"method": "r²SCAN+rVV10", "program": "dft", "energy_above_hull_meV_per_atom": 37, "magnetic_order": "none"}, "notes_on_the_results": {"notes": ["Electrons, whose edge lies at the zone-boundary point k = (0.5, 0, 0): 3.24 mₑ at 12° from b, 7.87 at 21° from the normal to the bc plane and 57 at 2° from the normal to the ab plane, with a harmonic mean of 6.62. Within the layers the mass runs from 5.97 mₑ at 7° from a to 30.0 at 6° from c, with a harmonic mean of 9.95. Their density-of-states mass, with all bands and valleys, is 6.88 mₑ. At the edge's own wavevector, the next band lies 1.09 eV higher. Among the states within 0.1 eV of the edge, that vertical distance falls to about 0.81 eV.", "HSE06 puts the valence top at zone-boundary point k = (0, 0.5, −0.5), so the holes' masses may differ from these."], "on_the_method": {"known_error": "We have no test on bands as narrow as its electrons', whose masses depend strongly on the functional, and whose real carriers often hop as small polarons, while in our tests the holes' masses of nine semiconductors were 13% off HSE06's."}}, "run_times": {"this_property": ["r²SCAN+rVV10 single point with band energies, 6 runs (28 atoms, 40 k-points): from 10 s (bands at 1 k-point) to 23 s (bands at 320 k-points) on 16 vCPUs (AMD EPYC), summing to 1.8 min.", "BoltzTraP2, band interpolation and Boltzmann transport (28 atoms, 3 bands, 609 irreducible k-points): 8 s on 4 vCPUs (Intel Xeon).", "Together these used 29 vCPU-minutes."]}}